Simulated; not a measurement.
{"formula": "Ca4Nb2O9", "space_group": "P2_1/c", "property": "Seebeck coefficient against doping and temperature", "of": {"carriers": "holes"}, "method": {"name": "Boltzmann equation at a constant relaxation time, on HSE06's bands with spin–orbit coupling, as our own script fitted them to its levels and r²SCAN's", "program": "The DFT code and BoltzTraP2 26.3.1", "known_error": "In our only tests with gaps over 1 eV in r²SCAN, on three oxides and TiCoSb, whose gaps reach 2.2 eV, it fell short of all 14 measured coefficients, typically by a third. Our checks add no k-points between the lines that a note describes, so a value can occasionally be off by several times what they show, above all where many bands cross near an edge, as in a supercell."}, "notes": ["Each mass is that of one parabolic band with as many holes and the same conductivity or Seebeck coefficient.", "The values without an axis are for grains of all orientations side by side. In so low a symmetry the axes are the conductivity's principal ones, which are found anew at each doping and temperature.", "While one sign of carrier conducts, the coefficient depends on how the relaxation time changes with energy, and not on its length. The second set of values has scattering in proportion to the density of states, which in doped crystals missed measurements by more, nearly always falling short, and sometimes had the wrong sign.", "Doping only moves the Fermi level in the static crystal's bands, which is crude at 10²¹ per cm³. Phonon drag and polarons are left out, and whether the crystal can be so doped or so heated isn't calculated.", "The remaining notes are on the crystal's structure and ground state.", "In a wide-gap oxide of Ti, V, Nb, Ta, Mo or W, the gap in r²SCAN is typically 0 to 15% below the measured edge of absorption, by our tests."], "caution": "Some of these results are doubtful; see the notes after them.", "structure": {"cell": {"a": 9.82, "b": 5.522, "c": 17.049, "beta": 123.98}, "sites": [["Ca", "2a", 0, 0, 0], ["Ca", "2d", 0.5, 0, 0.5], ["Ca", "4e", 0.0449, 0.0204, 0.3917], ["Ca", "4e", 0.2865, 0.5022, 0.7705], ["Ca", "4e", 0.3776, 0.0165, 0.0738], ["Nb", "4e", 0.1768, 0.5103, 0.3371], ["Nb", "4e", 0.3301, 0.5082, 0.1621], ["O", "4e", 0.0474, 0.7005, 0.7502], ["O", "4e", 0.1244, 0.616, 0.4246], ["O", "4e", 0.1714, 0.1699, 0.5515], ["O", "4e", 0.1995, 0.7019, 0.6291], ["O", "4e", 0.2232, 0.0926, 0.7342], ["O", "4e", 0.2636, 0.2096, 0.4026], ["O", "4e", 0.3798, 0.6778, 0.3989], ["O", "4e", 0.4435, 0.6183, 0.1066], ["O", "4e", 0.479, 0.2133, 0.2175]], "relaxed_in": "r²SCAN", "starting_structure": "a calculated one from the Materials Project"}, "values": {"net_doping_per_cm3": [1e+18, 1e+19, 1e+20, 1e+21], "seebeck_coefficient_microvolt_per_K": {"300 K": [741, 543, 345, 152], "600 K": [814, 615, 417, 220], "900 K": [860, 662, 463, 266]}, "seebeck_coefficient_with_scattering_by_density_of_states_microvolt_per_K": {"300 K": [694, 495, 297, 105], "600 K": [776, 577, 379, 183], "900 K": [826, 628, 430, 233]}, "seebeck_coefficient_by_axis_microvolt_per_K": {"best conducting": {"300 K": [733, 534, 336, 139], "600 K": [797, 598, 400, 202], "900 K": [842, 644, 445, 248]}, "second": {"300 K": [755, 557, 359, 167], "600 K": [829, 630, 432, 236], "900 K": [871, 673, 475, 277]}, "third": {"300 K": [744, 546, 349, 166], "600 K": [828, 630, 432, null], "900 K": [null, null, null, null]}}, "conductivity_over_relaxation_time_1e18_per_ohm_m_s": {"300 K": [0.0033, 0.033, 0.32, 2.7], "600 K": [0.0016, 0.016, 0.16, 1.4], "900 K": [0.001, 0.01, 0.1, 0.98]}, "conductivity_over_relaxation_time_by_axis_1e18_per_ohm_m_s": {"best conducting": {"300 K": [0.0053, 0.053, 0.52, 4.2], "600 K": [0.0023, 0.023, 0.23, 2.0], "900 K": [0.0014, 0.014, 0.14, 1.3]}, "second": {"300 K": [0.0029, 0.029, 0.28, 2.4], "600 K": [0.0016, 0.016, 0.16, 1.4], "900 K": [0.0011, 0.011, 0.11, 1.0]}, "third": {"300 K": [0.0018, 0.018, 0.18, 1.4], "600 K": [0.00096, 0.0096, 0.095, null], "900 K": [null, null, null, null]}}, "fermi_level_below_the_valence_band_top_eV": {"300 K": [-0.17, -0.12, -0.06, 0.01], "600 K": [-0.41, -0.29, -0.17, -0.05], "900 K": [-0.66, -0.49, -0.31, -0.12]}, "conductivity_mass_in_electron_masses": {"300 K": [8.5, 8.5, 8.7, 11], "600 K": [17, 17, 18, 20], "900 K": [27, 27, 27, 29]}, "seebeck_mass_in_electron_masses": {"300 K": [6.8, 6.8, 6.8, 6.2], "600 K": [6.0, 6.0, 5.9, 5.7], "900 K": [5.7, 5.7, 5.7, 5.6]}, "highest_power_factor_over_relaxation_time_1e10_W_per_m_K2_s": {"300 K": 6.6, "600 K": 7.0, "900 K": 6.9}, "doping_at_that_power_factor_per_cm3": {"300 K": 6e+20, "600 K": 1e+21, "900 K": 1e+21}, "seebeck_coefficient_at_that_power_factor_microvolt_per_K": {"300 K": 190, "600 K": 220, "900 K": 266}, "gap_of_these_bands_eV": 4.95}, "ground_state": {"method": "r²SCAN", "program": "dft", "energy_above_hull_meV_per_atom": 0, "magnetic_order": "none"}, "notes_on_the_results": {"notes": ["The holes are so heavy that they may hop rather than move in bands, which the calculation assumes.", "The bands are r²SCAN's, corrected by a fit to HSE06's own levels at 34 k-points. Near the edges the fit misses a point that is left out of it by about 3 meV, on average.", "The bands have a gap of 4.95 eV, against a gap of 3.89 eV in r²SCAN with spin–orbit coupling.", "The sums count the calculated bands' states within 1.2 eV of the band edges, with BoltzTraP2's limit on the Fermi function's argument (fd._FD_XMAX) set to 60. For the second set, our script finds the mean squared velocity at each energy in bins of 0.005 meV, on up to eight randomly shifted k-meshes.", "BoltzTraP2 interpolated the bands from 515 k-points that symmetry leaves distinct, and misses further points near the edges by about 2 meV. The crystal's lattice planes lie up to 14.1 Å apart, so each k-point near a band edge was put on a line of 16 across the zone, at right angles to those planes. As a check, the sums were repeated with lines of half as many, and with a Fourier series that is smoother from one line to the next, each time with other random shifts. That changes the given tables of Seebeck coefficients and conductivities by 5% or less, with a coefficient's size taken as at least 86 μV/K and at most 500. Any that it changes by over 5%, or doesn't give, is null, as is an axis's coefficient wherever its conductivity is. So is any mass or power factor that rests on one, or itself changes by over 10%, or whose best doping isn't settled.", "The highest power factor is sought among the dopings of 10¹⁷ to 10²¹ per cm³ that give the coefficient the carriers' own sign, and leave the Fermi level within 0.5 eV of the gap. At 600 and 900 K it is still rising at one of those limits."]}, "run_times": {"this_property": ["r²SCAN+SOC single point with band energies, 7 runs (60 atoms, 16 k-points): from 55 s (bands at 4 k-points) to 2.6 min (bands at 26 k-points) on 16 vCPUs (AMD EPYC), summing to 14 min.", "Gaussian-process model of a hybrid's correction to the bands, 3 runs: 1 to 2 s each on 4 vCPUs (AMD EPYC), summing to 4 s.", "HSE06+SOC single point with band energies, 5 runs (60 atoms, 6 k-points, bands at 6 k-points, light settings): 7.3 to 15 min each on 32 vCPUs (Intel Xeon), summing to 48 min.", "r²SCAN+SOC single point with band energies, 13 runs (60 atoms, 16 k-points): from 2.5 min (bands at 33 k-points) to 11 min (bands at 32 k-points) on 16 vCPUs (Intel Xeon), summing to 86 min.", "BoltzTraP2, band interpolation and Boltzmann transport, 3 runs (60 atoms, 61 bands): from 33 s (263 irreducible k-points) to 53 s (515 irreducible k-points) on 4 vCPUs (AMD EPYC), summing to 2.2 min.", "Together these used 52 vCPU-hours."]}}